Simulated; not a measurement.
{"formula": "RhIrZnSn", "space_group": "F-43m", "property": "Mössbauer parameters", "of": {"nucleus": "193Ir"}, "method": {"name": "r²SCAN", "program": "dft", "known_error": "In our tests its isomer shifts missed 7 measured ones by 0.12 mm/s on average, of a range of 2.5, but none was in an alloy."}, "notes": ["The parameters are for atoms at rest. They are calculated with harder PAW data than usual. Velocities are for the γ ray of 73 keV.", "The isomer shift is against Ir metal, from the density at the nucleus by a straight line that is fitted to the measured shifts of 7 sites. So few sites make the known error itself unsure, and five of them are complex ions, which we calculated in salts of our own choice.", "The values leave out spin–orbit coupling."], "values": {"sites": {"Ir": {"isomer_shift_mm_per_s": -1.31, "quadrupole_splitting_mm_per_s": 0}}}, "structure": {"cell": {"a": 6.229}, "sites": [["Rh", "4a", 0, 0, 0], ["Ir", "4b", 0.5, 0.5, 0.5], ["Zn", "4c", 0.25, 0.25, 0.25], ["Sn", "4d", 0.75, 0.75, 0.75]], "relaxed_in": "r²SCAN", "starting_structure": "a calculated one from the Alexandria database"}, "ground_state": {"method": "r²SCAN", "program": "dft", "energy_above_hull_meV_per_atom": 46, "magnetic_order": "none"}, "notes_on_the_results": {"notes": ["By Löwdin's projections, Ir's d orbitals hold 8.40 electrons. These counts move charge from anions to cations, so they compare only between sites with like neighbours, and to about 0.03 electron."]}, "run_times": {"this_property": ["r²SCAN single point with electric field gradients, 2 runs (4 atoms, 800 eV cutoff): 53 s (19×19×19 k-mesh) and 1.9 min (25×25×25 k-mesh) on 4 vCPUs (AMD EPYC).", "r²SCAN single point (4 atoms, 15×15×15 k-mesh): 18 s on 4 vCPUs (Intel Xeon).", "Together these used 12 vCPU-minutes."]}}